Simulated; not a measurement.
{"formula": "Zr6Co2Zn", "space_group": "Immm", "property": "electric field gradients and quadrupole couplings", "method": {"name": "r²SCAN", "program": "dft", "known_error": "In our tests on 74 crystals, none a known magnet or with a U, 83 quadrupole couplings lay typically 10% from the measured ones, but small ones can be far off, and in four salts with nearly degenerate d orbitals Fe's Mössbauer splittings were mostly 1.6 to 3 times too large."}, "notes": ["The gradients are for atoms at rest. Vzz is the tensor's principal value of largest size. A coupling is the size of eQVzz/h, for the isotope's tabulated quadrupole moment Q (Stone, IAEA, INDC(NDS)-0833, 2021). A site's number counts its element's sites in the structure's order.", "The gradients are those of the magnetic state, whose order, uneven filling of the orbitals or slight distortion can give a site a gradient or an asymmetry that the structure's symmetry forbids. Where it makes a site's atoms differ, the largest is given. An NQR line leaves out the hyperfine field of that order, which would split it.", "The remaining notes are on the crystal's structure and ground state.", "r²SCAN puts the magnetic metals Cr, Fe and Co too low in energy beside many of their compounds, so one that has been made can seem unstable, most of all where that element is among its competing phases."], "caution": "The crystal's structure or ground state is in some doubt; see the notes after the results.", "structure": {"cell": {"a": 8.519, "b": 8.649, "c": 9.519}, "sites": [["Zr", "8l", 0, 0.2989, 0.2289], ["Zr", "8m", 0.1973, 0, 0.1744], ["Zr", "8n", 0.2979, 0.3192, 0], ["Co", "4g", 0, 0.1566, 0], ["Co", "4i", 0, 0, 0.3669], ["Zn", "2b", 0, 0.5, 0.5], ["Zn", "2d", 0.5, 0, 0.5]], "relaxed_in": "r²SCAN", "starting_structure": "a calculated one from the Alexandria database"}, "values": {"sites": {"Zr1": {"Vzz_1e21_V_per_m2": 6.72, "asymmetry": 0.52, "isotope": "91Zr", "quadrupole_coupling_size_MHz": 28.6, "highest_NQR_line_MHz": 8.18}, "Zr2": {"Vzz_1e21_V_per_m2": 3.2, "asymmetry": 0.67, "isotope": "91Zr", "quadrupole_coupling_size_MHz": 13.6, "highest_NQR_line_MHz": 3.8}, "Zr3": {"Vzz_1e21_V_per_m2": -11.2, "asymmetry": 0.65, "isotope": "91Zr", "quadrupole_coupling_size_MHz": 47.5, "highest_NQR_line_MHz": 13.3}, "Co1": {"Vzz_1e21_V_per_m2": -4.5, "asymmetry": 0.61, "Vzz_axis": "along a", "isotope": "59Co", "quadrupole_coupling_size_MHz": 45.7, "highest_NQR_line_MHz": 9.42}, "Co2": {"Vzz_1e21_V_per_m2": 4.61, "asymmetry": 0.71, "Vzz_axis": "along a", "isotope": "59Co", "quadrupole_coupling_size_MHz": 46.9, "highest_NQR_line_MHz": 9.5}, "Zn1": {"Vzz_1e21_V_per_m2": 0.29, "asymmetry": 0.64, "isotope": "67Zn", "quadrupole_coupling_size_MHz": 0.843, "highest_NQR_line_MHz": 0.237}, "Zn2": {"Vzz_1e21_V_per_m2": -1.41, "asymmetry": 0.57, "isotope": "67Zn", "quadrupole_coupling_size_MHz": 4.17, "highest_NQR_line_MHz": 1.18}}}, "ground_state": {"method": "r²SCAN", "program": "dft", "energy_above_hull_meV_per_atom": 75, "magnetic_order": "ferromagnetic", "kind_of_order_is_decided_in_this_method": false}, "notes_on_the_results": {"notes": ["By Löwdin's projections, Co1's d orbitals hold 7.90 electrons, and dxy + dx²−y² − (dxz + dyz)/2 − dz² is −0.01, with z along the axis of Vzz; Co2's d orbitals hold 7.89 electrons, and dxy + dx²−y² − (dxz + dyz)/2 − dz² is +0.04, with z along the axis of Vzz. These counts move charge from anions to cations, so they compare only between sites with like neighbours, and to about 0.03 electron. A positive imbalance makes Vzz more positive, but uneven p orbitals, which aren't counted, often outweigh it.", "At Zr1, Zr2, Zr3, Zn1 and Zn2, a coarser mesh of k-points may change the gradient by up to a quarter, or by 0.04 × 10²¹ V/m² where it is small.", "The remaining notes are on the crystal's structure and ground state.", "DFT often gives a metal weak moments that the real one lacks, so this one's may not be real."]}, "run_times": {"this_property": ["r²SCAN single point with electric field gradients, 2 runs (18 atoms, spin-polarised): 2.4 min (256 k-points) and 11 min (576 k-points) on 16 vCPUs (Intel Xeon).", "r²SCAN single point (18 atoms, 256 k-points, spin-polarised): 3.5 min on 16 vCPUs (Intel Xeon).", "Together these used 4.4 vCPU-hours."]}}